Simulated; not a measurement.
{"formula": "CsRb2Na3I6", "space_group": "C2/m", "property": "electric field gradients and quadrupole couplings", "method": {"name": "r²SCAN+rVV10", "program": "dft", "known_error": "In our tests on 74 crystals, 83 quadrupole couplings of various elements lay typically 10% from the measured ones, and within 25% four times in five, though small ones can be far off."}, "notes": ["The gradients are for atoms at rest. Vzz is the tensor's principal value of largest size. A coupling is the size of eQVzz/h, for the isotope's tabulated quadrupole moment Q (Stone, IAEA, INDC(NDS)-0833, 2021). A site's number counts its element's sites in the structure's order.", "Spin–orbit coupling is left out, which can move the gradients at and beside I. In our tests it moved some heavy elements' by next to nothing, and Bi's in Bi₂Se₃ by over half.", "The remaining notes are on the crystal's structure and ground state.", "The gap of a halide in r²SCAN+rVV10 is typically 25 to 35% too narrow, by our tests.", "With spin–orbit coupling a gap in r²SCAN+rVV10 is usually too narrow, so it needn't be nearer the real one than the gap without."], "caution": "Some of these results are doubtful; see the notes after them.", "structure": {"cell": {"a": 21.51, "b": 4.807, "c": 9.931, "beta": 105.66}, "sites": [["Cs", "2a", 0, 0, 0], ["Rb", "4i", 0.3334, 0, 0.6668], ["Na", "2c", 0, 0, 0.5], ["Na", "4i", 0.3334, 0, 0.1696], ["I", "4i", 0.1596, 0, 0.6013], ["I", "4i", 0.1779, 0, 0.0655], ["I", "4i", 0.4916, 0, 0.2799]], "relaxed_in": "r²SCAN+rVV10", "starting_structure": "a calculated one from the Alexandria database"}, "values": {"sites": {"Cs": {"Vzz_1e21_V_per_m2": -5.36, "asymmetry": 0.29, "isotope": "133Cs", "quadrupole_coupling_size_MHz": 0.445, "highest_NQR_line_MHz": 0.094}, "Rb": {"Vzz_1e21_V_per_m2": -2.35, "asymmetry": 0.14, "isotope": "87Rb", "quadrupole_coupling_size_MHz": 7.6, "highest_NQR_line_MHz": 3.81}, "Na1": {"Vzz_1e21_V_per_m2": 0.23, "asymmetry": 0.84, "isotope": "23Na", "quadrupole_coupling_size_MHz": 0.584, "highest_NQR_line_MHz": 0.325}, "Na2": {"Vzz_1e21_V_per_m2": 0.171, "asymmetry": 0.88, "isotope": "23Na", "quadrupole_coupling_size_MHz": 0.43, "highest_NQR_line_MHz": 0.241}, "I1": {"Vzz_1e21_V_per_m2": 0.68, "asymmetry": 0.65, "Vzz_axis": "at 48° to its shortest bond (to Na)", "isotope": "127I", "quadrupole_coupling_size_MHz": 11.3, "highest_NQR_line_MHz": 3.16}, "I2": {"Vzz_1e21_V_per_m2": -1.73, "asymmetry": 0.45, "Vzz_axis": "along a", "isotope": "127I", "quadrupole_coupling_size_MHz": 28.8, "highest_NQR_line_MHz": 8.34}, "I3": {"Vzz_1e21_V_per_m2": -2.32, "asymmetry": 0.83, "Vzz_axis": "at 49° to its shortest bond (to Na)", "isotope": "127I", "quadrupole_coupling_size_MHz": 38.6, "highest_NQR_line_MHz": 10.5}}}, "ground_state": {"method": "r²SCAN+rVV10", "program": "dft", "energy_above_hull_meV_per_atom": 32, "magnetic_order": "none"}, "notes_on_the_results": {"notes": ["By Löwdin's projections, I1's p orbital along the axis of Vzz holds 1.91 electrons, and the two across it 1.91 each on average; I2's p orbital along the axis of Vzz holds 1.86 electrons, and the two across it 1.90 each on average; I3's p orbital along the axis of Vzz holds 1.85 electrons, and the two across it 1.87 each on average. These counts move charge from anions to cations, so they compare only between sites with like neighbours, and to about 0.03 electron. In our tests an imbalance of under 0.2 electron followed the gradient poorly.", "Where the asymmetry is near 1, Vzz's sign and axis say little."]}, "run_times": {"this_property": ["r²SCAN+rVV10 single point with electric field gradients (12 atoms, 96 k-points): 15 s on 16 vCPUs (Intel Xeon).", "r²SCAN+rVV10 single point (12 atoms, 96 k-points): 13 s on 16 vCPUs (AMD EPYC).", "Together these used 7.5 vCPU-minutes."]}}